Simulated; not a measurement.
{"molecule": "GaHEt", "what": "The cross section and rate for the ionisation of ethylhydridogallium by electrons, with its polarisability, in the gas", "formula": "C2H6Ga", "ligands": {"Et": "ethyl"}, "about": "Each species is calculated as one molecule in vacuum, in its lowest form found. Molecules are chosen to fill series, and some have never been made.", "series": ["The ions of MHEt, in the gas", "The ions of GaEtX, in the gas", "The ions of GaHX, in the gas", "The ions of GaHₙEt, in the gas", "The ions of GaH₂₋ₙEtₙ, in the gas", "The ions of GaHEtₙ, in the gas"], "method": {"structure": "The lowest form found of the neutral, a doublet, from starts that the learned potential OrbMol-v2 proposed. It was relaxed in ωB97X-D3(BJ), in PySCF.", "cross_section": "The binary-encounter-Bethe (BEB) model of Kim and Rudd (Phys. Rev. A 50, 3954), a formula with no fitted constant, on the binding and kinetic energies of Hartree–Fock orbitals from PySCF 2.15.1. Those are in def2-TZVP. The level with the largest share (100%) of the orbital that ωB97X-D3(BJ)'s ion lacks is moved to ωB97M-V's vertical ionisation energy, as is any that lies above that, and the others keep Hartree–Fock's energies, which are often too deep. The rates depend strongly on those levels, so they're rougher than the peak. It's the total over all the ions that a collision gives, but leaves out excitation followed by autoionisation. Orbitals of like energies are listed together. Atoms beyond Ne have that basis uncontracted, and SBKJC core potentials, after Huo and Kim (Chem. Phys. Lett. 319, 576). Ionisation from those cores is left out.", "on_G₀W₀'s_levels": "The same sum, on ωB97X-D3(BJ)'s orbitals in that basis, with their binding energies from PySCF's G₀W₀ (density-fitted, by analytic continuation), and with no level moved. Each estimates a band of the photoelectron spectrum, without spin–orbit coupling, though beyond about 20 eV a real band often breaks up into satellites. Levels that DFT puts deeper than 40 eV only keep DFT's energies, and are marked so. A level's make-up is Löwdin's, in the free atoms' orbitals. Each spin has levels of its own, which only roughly stand for the ion's multiplets.", "dipole_and_polarisability": "ωB97M-V without its VV10 term, in PySCF, with all electrons in x2c-TZVPPall and diffuse functions. The polarisability is the electronic part alone, from the dipole in small static fields."}, "checks_against_measurements": ["On 13 measured peak cross sections of main-group molecules (etchants, CO2 and halides of Si, Ga, Ge and Sn), BEB on Hartree–Fock's levels is off by a mean of 1.54 Å² (20.6%), and it misses the limits that were set beforehand (20% in values, 50% in their differences, and 85% of those with the right sign). Its mean signed error is -9.8%, and its largest is 3.71 Å². Its differences between related molecules are 38% off, and 10 of the 11 that are clearly not zero have the right sign. On those 13, BEB on G₀W₀'s levels is off by 22.7%, and misses the limits too. On 7 more (alcohols, oxides of nitrogen and C2H2), which are too few to judge, the two are off by 12.5% and 20.6%, or 16.1% and 19.5% with a rough value for SiMe4.", "The rates, and the cross sections away from the peak, aren't checked.", "On 240 measured photoelectron bands up to 20 eV, of 50 small closed-shell molecules with no metal (matched in order), G₀W₀ is off by a mean of 0.24 eV (1.6%) and at most 1.0 eV, which passes the limit of 3% that was set beforehand. On 58 measured first bands of closed shells, many with heavy atoms, G₀W₀ is off by a mean of 0.15 eV (1.3%) and at most 0.5 eV, which passes the limit of 3% that was set beforehand. Radicals' aren't checked.", "On 16 measured polarisabilities (of hydrides, halides, three metallocenes and OsO4), ωB97M-V is off by a mean of 0.31 Å³ (3.6%), which passes the limit of 6% that was set beforehand, as do its trends. It had no case like this one, so this counts as unchecked."], "vertical_ionisation_energy_eV": {"ωB97M-V": 7.27, "PBE0-D3(BJ)": 7.3, "r²SCAN-D4": 7.4, "B2GP-PLYP-D3(BJ)": 7.26, "CCSD(T)": 7.27}, "Hartree–Fock_orbitals_[binding_eV,kinetic_eV,electrons]": [[7.7, 20.9, 1, "moved to the ionisation energy"], [10.0, 28.9, 1], [10.8, 29.1, 1], [13.3, 27.3, 3], [13.8, 30.2, 1], [14.3, 27.2, 1], [14.8, 24.0, 1], [15.7, 24.7, 1], [16.2, 23.9, 3], [22.6, 34.9, 2], [27.5, 38.7, 2], [31.6, 350.6, 10], [122.8, 166.8, 6], [178.8, 88.6, 2], [305.2, 435.9, 4]], "BEB_cross_section_Å²": {"8 eV": 0.133, "10 eV": 0.501, "12 eV": 1.02, "15 eV": 1.98, "20 eV": 4.1, "30 eV": 6.93, "50 eV": 9.11, "70 eV": 9.47, "100 eV": 9.1, "200 eV": 7.19, "500 eV": 4.34, "1000 eV": 2.7}, "its_peak": {"eV": 69, "Å²": 9.47}, "BEB_rate_coefficient_for_Maxwellian_electrons_m³_per_s": {"kT = 2 eV": {"value": 6.1e-16, "with_the_methods'_highest_and_lowest_ionisation_energies": [5.7e-16, 6.1e-16]}, "kT = 3 eV": {"value": 3.3e-15, "with_the_methods'_highest_and_lowest_ionisation_energies": [3.2e-15, 3.3e-15]}, "kT = 5 eV": {"value": 1.7e-14, "with_the_methods'_highest_and_lowest_ionisation_energies": [1.6e-14, 1.7e-14]}, "kT = 10 eV": {"value": 7.4e-14, "with_the_methods'_highest_and_lowest_ionisation_energies": [7.3e-14, 7.4e-14]}}, "on_G₀W₀'s_levels": {"G₀W₀_levels_[binding_eV,kinetic_eV,electrons,make-up]": [[7.4, 23.1, 1, "54% Ga 4p, 20% Ga 4s"], [9.7, 30.7, 1, "42% C 2p, 31% H 1s"], [10.3, 31.2, 1, "41% C 2p, 34% H 1s"], [12.7, 29.3, 3, "52% C 2p, 41% H 1s"], [13.0, 31.6, 1, "64% C 2p, 26% H 1s"], [13.6, 26.1, 1, "45% C 2p, 28% H 1s"], [14.0, 25.8, 1, "45% C 2p, 32% H 1s"], [14.9, 24.1, 2, "52% C 2p, 23% H 1s"], [15.3, 25.2, 2, "64% C 2p, 31% H 1s"], [20.2, 38.2, 2, "37% C 2s, 36% H 1s"], [24.0, 80.3, 2, "51% C 2s, 26% H 1s"], [26.0, 343.6, 10, "97% Ga 3d"], [104.9, 165.7, 6, "100% Ga 3p", "DFT's"], [155.8, 87.9, 2, "99% Ga 3s", "DFT's"], [279.3, 435.5, 4, "99% C 1s", "DFT's"]], "BEB_cross_section_Å²": {"8 eV": 0.0994, "10 eV": 0.454, "12 eV": 0.998, "15 eV": 2.13, "20 eV": 4.47, "30 eV": 7.54, "50 eV": 9.83, "70 eV": 10.2, "100 eV": 9.79, "200 eV": 7.79, "500 eV": 4.73, "1000 eV": 2.95}, "its_peak": {"eV": 68, "Å²": 10.2}, "BEB_rate_coefficient_for_Maxwellian_electrons_m³_per_s": {"kT = 2 eV": 5.9e-16, "kT = 3 eV": 3.4e-15, "kT = 5 eV": 1.8e-14, "kT = 10 eV": 8e-14}, "agreement": "Its first level, at 7.40 eV, is 2% above ωB97M-V's vertical ionisation energy. Its peak is 8% above that on Hartree–Fock's levels, and its rate at kT = 3 eV is 2% above theirs."}, "in_ωB97M-V": {"dipole_moment_D": 0.81, "mean_polarisability_Å³": 9.8}, "atoms_in_ωB97X-D3(BJ)_Å": "Ga 0.000 0.000 0.000; H -0.687 1.405 -0.335; C 0.733 -1.973 2.150; C 0.084 -0.613 1.896; H 0.205 -2.771 1.620; H 1.770 -1.991 1.804; H 0.735 -2.230 3.214; H 0.606 0.183 2.441; H -0.952 -0.594 2.258", "run_times": ["ωB97X-D3(BJ) relaxations of a neutral species, with its vibrations, and its single points in four functionals and with spin–orbit coupling, and its ions at that structure, its Hartree–Fock orbitals and its dipole in small fields, in PySCF (9 atoms): 498 s on 4 vCPUs (Intel Xeon).", "ωB97X-D3(BJ) single points of a neutral and its cation, with the neutral's Hartree–Fock orbitals and G0W0 levels, in PySCF (9 atoms): 54 s on 4 vCPUs (AMD EPYC)."]}